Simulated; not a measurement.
{"formula": "Sc2SbSe", "space_group": "Pnma", "property": "surface energy and work function", "of": {"face": "(0 0 1)", "termination": "Sc, with Sb at 1.35 Å beneath it as cut"}, "method": {"name": "r²SCAN on a slab", "program": "dft", "known_error": "In our r²SCAN tests, work functions were 0.2 eV too low on average and up to 0.7 (37 faces of 16 crystals), and five elements' mean surface energies within 21% of measurement; compounds' are untested."}, "notes": ["The surface stress is rough: in our test on one face of a metal, it went from 0.8 to 1.9 N/m with the mesh and the thickness.", "The cut parts a slightly buckled plane of atoms, and a face that ends in the whole plane can have very different values.", "The slab is bare and stoichiometric. A learned potential (PET-OMat) chose its cut and starting positions, from which r²SCAN relaxed it. A reconstruction may have been missed, and no other thickness was tried.", "The values leave out spin–orbit coupling."], "caution": "The crystal's structure or ground state is in some doubt; see the notes after the results.", "structure": {"cell": {"a": 6.841, "b": 4.03, "c": 13.578}, "sites": [["Sc", "4c", 0.1589, 0.25, 0.2434], ["Sc", "4c", 0.2594, 0.25, 0.5012], ["Sb", "4c", 0.0929, 0.25, 0.8557], ["Se", "4c", 0.4167, 0.25, 0.101]], "relaxed_in": "r²SCAN", "starting_structure": "a guess, made by putting other elements into another crystal's structure, and relaxing or resizing it with learned potentials", "slab": {"atoms": 16, "thickness_A": 13.6, "surface_cell": {"a": 4.03, "b": 6.84, "gamma": 90.0}}}, "values": {"surface_energy_J_per_m2": 1.34, "work_function_eV": 2.43, "tensile_surface_stress_averaged_over_directions_N_per_m": -0.8, "outer_atoms_move_out_from_slab_middle_A": {"Sc": -0.47}}, "ground_state": {"method": "r²SCAN", "program": "dft", "energy_above_hull_meV_per_atom": 0, "magnetic_order": "none"}, "notes_on_the_results": {"notes": ["The cut breaks 14.5 Sc–Sb (3.04 Å), 14.5 Sc–Sc (3.43 to 3.57 Å) and 7.3 Sc–Se (2.69 Å) bonds per nm², for the two new faces together.", "The remaining notes are on the crystal's structure and ground state.", "Learned potentials relaxed some other structures of this formula and put them higher, and DFT didn't calculate them, so one may still be lower."]}, "run_times": {"this_property": ["The learned potential PET-OMat, first guess at the structure, which DFT may not use (16 atoms): 5 s on 4 vCPUs (AMD EPYC).", "The learned potential PET-OMat, screening and relaxations of candidate slabs, 3 runs (at most 112 atoms): from 28 s (1 face) to 2.7 min (15 faces) on 16 vCPUs, summing to 4.2 min.", "r²SCAN relaxation in a fixed cell, 4 runs (cell with vacuum): from 34 s (16 atoms, 54 k-points, 5 steps) to 57 s (32 atoms, 27 k-points, 6 steps) on 16 vCPUs (Intel Xeon), summing to 2.9 min.", "r²SCAN single point, 7 runs: from 33 s (16 atoms, 560 k-points) to 74 s (32 atoms, 56 k-points, cell with vacuum) on 16 vCPUs (Intel Xeon), summing to 6.1 min.", "Together these used 3.5 vCPU-hours.", "These runs were for 4 cuts of its faces together."]}}